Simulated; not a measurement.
{"formula": "SbO(SO4)", "space_group": "P-1", "property": "refractive index and optical absorption", "method": {"name": "r²SCAN by independent particles, moved to HSE06's gap, without excitons, local fields, phonons or spin–orbit coupling", "program": "dft", "known_error": "In our tests on 54 crystals with direct gaps over 1.2 eV, it missed the refractive index measured below the gap by 3% on average, while Abbe numbers were about a quarter too high, and absorption near the edge was often only half the measured."}, "notes": ["If p, d or f levels of Sb form a band edge, spin–orbit coupling mixes them, which can shrink the spread between polarisations.", "The onsets share the error of HSE06's gap. In our tests on 31 oxides and halides of Zn, Cd, Ga, In, Ge, Sn or Sb, HSE06's gap was nearly always narrower than the measured one, by 0.55 eV on average.", "Coordinates of k are in the reciprocal axes of the conventional cell.", "The remaining notes are on the crystal's structure and ground state.", "The gap in r²SCAN is typically 20 to 30% too narrow, by our tests."], "values": {"refractive_index_at_long_wavelengths": 1.93, "electronic_permittivity": 3.73, "refractive_index_at_589_nm": 2.03, "refractive_index_at_589_nm_by_polarisation": {"at 35° from a": 1.85, "at 38° from b": 1.89, "at 5° from c": 2.31}, "birefringence_at_long_wavelengths": 0.33, "birefringence_at_589_nm": 0.462, "abbe_number": 11, "onset_of_direct_absorption_at_1_per_μm_eV": 3.19, "onset_above_band_gap_eV": 0.09, "onset_of_direct_absorption_at_10_per_μm_eV": 3.31, "direct_absorption_at_589_nm_per_μm": 0, "efficiency_of_an_ideal_solar_cell_0.5_μm_thick_by_direct_absorption_percent": 2.8}, "structure": {"cell": {"a": 5.172, "b": 5.684, "c": 7.596, "alpha": 67.92, "beta": 70.12, "gamma": 87.89}, "sites": [["Sb", "1a", 0, 0, 0], ["Sb", "1b", 0, 0, 0.5], ["S", "2i", 0.4087, 0.6263, 0.2353], ["O", "2i", 0.0981, 0.9508, 0.758], ["O", "2i", 0.3073, 0.77, 0.0644], ["O", "2i", 0.2821, 0.3309, 0.8555], ["O", "2i", 0.3072, 0.7179, 0.4006], ["O", "2i", 0.3337, 0.3542, 0.3036]], "relaxed_in": "r²SCAN", "starting_structure": "a calculated one from the Alexandria database"}, "ground_state": {"method": "r²SCAN", "program": "dft", "energy_above_hull_meV_per_atom": 64, "magnetic_order": "none"}, "notes_on_the_results": {"notes": ["Every transition is moved up by 0.73 eV, which makes the least direct gap 3.19 eV, as in HSE06. The band gap in HSE06 is 3.10 eV, and without phonons nothing is absorbed between the two.", "The transition across r²SCAN's least direct gap, at the zone-boundary point k = (0, 0.5, 0.5), is allowed: its Kane energy 2|p|²/m is 2.85 eV, as a mean over polarisations.", "Some polarisation reaches 1 per μm at 3.19 eV, and at 4.35 eV all of them do, a spread of 1.16 eV. The first polarisation lies at 23° from c and the last at 34° from b, 66° apart.", "Up to 10 eV, the mean ε₂, smoothed, has peaks of 4.2 at 3.6 eV, 3.3 at 5.6 eV, 2.8 at 7.3 eV and 2.5 at 9.4 eV.", "Sunlight (AM1.5G) offers 1.4 mA/cm² above the band gap of 3.10 eV, of which a film 500 nm thick on a mirror, with no reflection at its front, absorbs 1.1 by direct transitions. With only the radiative loss of a perfect absorber with that gap, a film's efficiency would be 2.8%."]}, "run_times": {"this_property": ["HSE06 single point with band energies (14 atoms, 48 k-points, bands at 5 k-points): 27 s on 16 vCPUs (AMD EPYC).", "r²SCAN single point with independent-particle optics, 2 runs (14 atoms, 96 k-points): 18 s (1 k-point for the optics, 21 empty bands) and 8.3 min (43 empty bands) on 4 vCPUs (AMD EPYC).", "Together these used 42 vCPU-minutes."]}}